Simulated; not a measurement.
{"material": "amorphous Ge₃₆As₃₀Te₃₄", "nominal_atomic_percent": {"As": 30.0, "Ge": 36.0, "Te": 34.0}, "how_its_cells_were_made": "A learned potential (a NEP) cooled 6 melts of about 100 atoms (starting temperature 1200 K) at 0.7 K/ps, under 0.3 GPa, and another, PET-MAD, annealed them. VASP, in r²SCAN+rVV10 without spin, then relaxed each glass's atoms and volume at 0 K. The melts were cooled under a load, which was chosen to bring six trial glasses near their measured densities. So fast a quench leaves more disorder than a real glass has, and the composition may really crystallise or unmix.", "cell": "Number 1 of 6. One cell's values scatter about the glass's.", "atoms_in_the_cell": {"As": 30, "Ge": 36, "Te": 34}, "structure": {"method": "A learned potential's quench, last relaxed in r²SCAN+rVV10 by our DFT code.", "cubic_cell_side_angstrom": 14.315, "positions_angstrom": {"As": [[0.44, 1.56, 8.87], [0.22, 4.3, 5.86], [12.36, 6.24, 3.25], [3.87, 1.89, 13.33], [4.69, 6.29, 12.49], [5.78, 9.44, 13.44], [0.7, 7.49, 7.39], [10.84, 11.19, 4.67], [9.94, 7.68, 5.17], [2.43, 4.71, 10.0], [9.33, 11.44, 6.58], [7.75, 8.32, 12.32], [0.33, 5.58, 3.81], [6.83, 10.44, 3.59], [6.59, 8.47, 10.16], [6.22, 7.41, 3.32], [3.28, 3.37, 0.92], [7.83, 7.74, 6.45], [10.25, 10.27, 8.62], [13.04, 1.5, 1.4], [11.93, 8.59, 7.81], [11.02, 4.17, 3.47], [6.51, 5.8, 14.0], [6.71, 0.15, 6.7], [9.12, 5.0, 2.16], [6.1, 4.92, 3.48], [4.76, 4.53, 10.8], [7.16, 11.36, 14.25], [1.48, 9.82, 7.6], [6.18, 13.2, 12.93]], "Ge": [[5.62, 4.11, 1.2], [8.62, 8.35, 8.72], [0.59, 9.84, 9.88], [4.95, 12.83, 6.2], [7.96, 4.74, 8.86], [9.14, 11.03, 2.91], [2.2, 14.22, 13.14], [7.33, 10.1, 5.97], [8.69, 7.31, 3.05], [5.53, 0.58, 0.23], [8.54, 10.65, 12.31], [0.87, 11.88, 3.86], [1.42, 6.07, 11.84], [13.65, 13.72, 9.37], [10.23, 5.21, 5.54], [8.26, 14.24, 12.04], [12.8, 8.58, 10.17], [6.02, 6.16, 9.4], [4.35, 13.5, 1.85], [13.53, 10.22, 6.83], [6.05, 1.32, 8.9], [2.85, 5.52, 13.93], [0.75, 0.04, 0.95], [12.67, 5.86, 0.84], [11.7, 7.79, 12.36], [11.96, 2.41, 11.72], [3.8, 2.08, 5.12], [1.54, 7.59, 4.9], [5.06, 12.15, 3.8], [2.6, 6.8, 8.73], [2.78, 0.79, 8.64], [11.58, 13.51, 3.72], [9.13, 13.86, 7.52], [12.32, 1.64, 6.77], [10.09, 13.32, 13.57], [5.61, 7.72, 0.94]], "Te": [[7.4, 2.2, 0.98], [12.23, 4.6, 7.22], [8.01, 12.22, 10.3], [3.29, 11.99, 0.04], [14.12, 3.66, 0.3], [9.93, 6.24, 9.62], [10.29, 5.42, 14.16], [9.37, 13.46, 1.86], [8.08, 4.02, 6.38], [4.72, 6.9, 7.3], [2.46, 13.44, 6.67], [8.0, 2.51, 10.29], [12.4, 0.31, 13.4], [0.35, 2.39, 11.36], [2.54, 8.44, 10.99], [13.67, 8.09, 14.23], [0.7, 12.21, 11.03], [11.08, 10.99, 12.87], [4.44, 14.11, 10.41], [13.3, 5.95, 10.82], [3.16, 10.37, 3.8], [10.08, 0.87, 5.32], [13.79, 9.41, 4.34], [9.7, 8.99, 1.33], [12.86, 12.78, 7.01], [11.31, 0.31, 10.07], [2.96, 7.58, 1.2], [4.25, 2.91, 7.75], [6.37, 1.43, 4.43], [14.05, 2.0, 4.73], [2.38, 0.38, 3.05], [5.42, 10.72, 7.59], [13.95, 11.99, 1.42], [3.66, 4.64, 4.3]]}}, "density": {"method": "The volume that VASP's r²SCAN+rVV10 gave after the learned potential's quench.", "known_error": "It was about 4% under the measured density in 32 chalcogenide glasses and films.", "g_per_cm3": 5.21}, "thermal_conductivity": {"method": "Calculated by the harmonic theory of Allen and Feldman, in r²SCAN+rVV10 without spin, by our plane-wave PAW DFT code. That relaxed the cell's atoms again at its volume, to 0.003 eV/Å, and found its force constants by perturbation theory, at 300 eV and Γ. They were interpolated to 4×4×4 wavevectors, with the long-ranged forces of the Born charges. A mode's diffusivity sums its couplings to the others by the heat flux, and we gave that sum's delta function a Gaussian's standard deviation of 0.4 meV, which is four spacings of the lower half of the modes. The modes have Bose–Einstein statistics, and the structure is frozen at every temperature. Anharmonicity, the long free paths of sound waves, any electrons' heat and a film's interfaces are left out.", "known_error": "It usually reads low, and it failed its check on changes. For about 35 chalcogenide glasses and films at room temperature, it gave a median of about 0.75 of the measured value, and 0.6 to 1.15 for eight in ten. Most bulk selenides read about 0.7, as did Ge₂Sb₂Te₅, the best-measured film, while one laboratory's films and two Te-rich glasses mostly read high. It followed the changes among bulk Ge–Ga–Se glasses, but among like tellurides it did worse than assuming none. Other temperatures are unchecked, and many such glasses soften or crystallise below 600 K.", "at_300_k_w_per_m_k": 0.149, "along_x_y_and_z_at_300_k_w_per_m_k": [0.139, 0.157, 0.152], "by_temperature_w_per_m_k": {"100 K": 0.136, "150 K": 0.144, "200 K": 0.147, "250 K": 0.148, "300 K": 0.149, "400 K": 0.15, "500 K": 0.151, "600 K": 0.151}}, "dielectric_response": {"method": "Perturbation theory in r²SCAN+rVV10 by our DFT code, on one shifted k-point, with the ions' part from the harmonic modes at Γ. One soft mode can dominate that part in a cell.", "known_error": "These weren't checked against measurements, and defect levels in a quenched cell's gap can inflate them. In 99 chalcogenide cells the electronic constant was a median 6% above that of a method in VASP, and the static one 9%. In this cell, the program warned that the k-points may be too few for this response.", "electronic_dielectric_constant": 18.2, "static_dielectric_constant": 24.9, "mean_born_charges_e": {"As": -0.34, "Ge": 1.65, "Te": -1.45}}, "run_times": ["r²SCAN+rVV10 relaxation, perturbation theory with a field and Allen–Feldman sums in our DFT code (100 atoms): 1,047 s on 16 vCPUs (AMD EPYC)."]}